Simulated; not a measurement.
{"formula": "ScInO3", "space_group": "Pnma", "property": "Bader charges", "method": {"name": "r²SCAN, with Bader's analysis of the density", "program": "our DFT code", "known_error": "In our tests on over 100 crystals, our DFT code's and VASP's mean charges of an element differed by 0.01 e in the median, and by about 0.3 e at most, in perchlorates, where our DFT code's match a calculation with all the electrons."}, "notes": ["A Bader charge is not an oxidation state: in a salt it's usually smaller, and in an alloy it also counts how the atoms share the space.", "Our own script averages the atoms' charges, and gives any maximum of the density on a bond between two like atoms of a non-metal or metalloid to those atoms.", "The remaining notes are on the crystal's structure and ground state.", "The gap in r²SCAN is typically 20 to 30% too narrow, by our tests."], "caution": "The crystal's structure or ground state is in some doubt; see the notes after the results.", "structure": {"cell": {"a": 5.539, "b": 8.197, "c": 5.263}, "sites": [["Sc", "4c", 0.0527, 0.25, 0.4791], ["In", "4a", 0, 0, 0], ["O", "4c", 0.4036, 0.25, 0.6642], ["O", "8d", 0.1839, 0.5872, 0.6797]], "relaxed_in": "r²SCAN", "starting_structure": "a guess, made by putting other elements into a known structure and scaling its cell"}, "values": {"mean_charges_e": {"Sc": 2.09, "In": 1.96, "O": -1.35}, "mean_basin_volumes_Å3": {"Sc": 9.1, "In": 11.3, "O": 13.1}}, "ground_state": {"method": "r²SCAN", "program": "our DFT code", "energy_above_hull_meV_per_atom": 141, "magnetic_order": "none"}, "notes_on_the_results": {"notes": ["The remaining notes are on the crystal's structure and ground state.", "Another structure of this formula, one from OQMD in space group R-3, lies 103 meV per atom below the crystal."]}, "run_times": {"this_property": ["Our DFT code, r²SCAN single point with Bader charges (20 atoms, 150 k-points): 22 s on 4 vCPUs (AMD EPYC)."]}}